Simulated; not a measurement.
{"formula": "CrZn12", "space_group": "I4/mmm", "property": "electric field gradients and quadrupole couplings", "method": {"name": "r²SCAN", "program": "dft", "known_error": "In our tests on 74 crystals, none a known magnet or with a U, 83 quadrupole couplings lay typically 10% from the measured ones, but small ones can be far off, and in four salts with nearly degenerate d orbitals Fe's Mössbauer splittings were mostly 1.6 to 3 times too large."}, "notes": ["The gradients are for atoms at rest. Vzz is the tensor's principal value of largest size. A coupling is the size of eQVzz/h, for the isotope's tabulated quadrupole moment Q (Stone, IAEA, INDC(NDS)-0833, 2021). A site's number counts its element's sites in the structure's order.", "The gradients are those of the magnetic state, whose order, uneven filling of the orbitals or slight distortion can give a site a gradient or an asymmetry that the structure's symmetry forbids. Where it makes a site's atoms differ, the largest is given. An NQR line leaves out the hyperfine field of that order, which would split it.", "The remaining notes are on the crystal's structure and ground state.", "r²SCAN puts the magnetic metals Cr, Fe and Co too low in energy beside many of their compounds, so one that has been made can seem unstable, most of all where that element is among its competing phases.", "r²SCAN can give a metal moments that are too large, or that the real one lacks, and can choose the wrong order."], "caution": "Some of these results are doubtful; see the notes after them.", "structure": {"cell": {"a": 8.636, "c": 5.065}, "sites": [["Cr", "2a", 0, 0, 0], ["Zn", "8f", 0.25, 0.25, 0.25], ["Zn", "8i", 0.349, 0, 0], ["Zn", "8j", 0.2859, 0.5, 0]], "relaxed_in": "r²SCAN", "starting_structure": "a guess, made by putting other elements into another crystal's structure, and relaxing or resizing it with learned potentials"}, "values": {"sites": {"Cr": {"Vzz_1e21_V_per_m2": 0.35, "asymmetry": 0.0, "isotope": "53Cr", "quadrupole_coupling_size_MHz": 1.26, "highest_NQR_line_MHz": 0.632}, "Zn1": {"Vzz_1e21_V_per_m2": -1.48, "asymmetry": 0.99, "isotope": "67Zn", "quadrupole_coupling_size_MHz": 4.38, "highest_NQR_line_MHz": 1.16}, "Zn2": {"Vzz_1e21_V_per_m2": 2.34, "asymmetry": 0.54, "Vzz_axis": "along c", "isotope": "67Zn", "quadrupole_coupling_size_MHz": 6.9, "highest_NQR_line_MHz": 1.97}, "Zn3": {"Vzz_1e21_V_per_m2": 2.21, "asymmetry": 0.87, "Vzz_axis": "at right angles to c", "isotope": "67Zn", "quadrupole_coupling_size_MHz": 6.53, "highest_NQR_line_MHz": 1.76}}}, "ground_state": {"method": "r²SCAN", "program": "dft", "energy_above_hull_meV_per_atom": 64, "magnetic_order": "ferromagnetic"}, "notes_on_the_results": {"notes": ["At Cr, a coarser mesh of k-points may change the gradient by up to a quarter, or by 0.04 × 10²¹ V/m² where it is small.", "Where the asymmetry is near 1, Vzz's sign and axis say little."]}, "run_times": {"this_property": ["r²SCAN single point with electric field gradients, 2 runs (13 atoms, spin-polarised): 24 s (500 k-points) and 31 s (1,215 k-points) on 16 vCPUs (Intel Xeon)."]}}